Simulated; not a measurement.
{"formula": "NaCaRhCl6", "space_group": "P-31c", "property": "effective masses", "method": {"name": "r²SCAN+rVV10 without spin–orbit coupling or phonons, as the bare bands' conductivity masses, averaged over each edge's carriers at 300 K", "program": "The DFT code and BoltzTraP2 26.3.1"}, "notes": ["A carrier's mass is the harmonic mean over directions.", "The distance to the next band is the least at one k-point, among the states within 0.1 eV of the edge.", "Coordinates of k are in the reciprocal axes of the conventional cell.", "The remaining notes are on the crystal's structure and ground state.", "In our tests on compounds of Rh, Ir, Pd, Pt or Au with oxygen or a halogen, the gap in r²SCAN+rVV10 was typically 30 to 50% narrower than HSE06's, which may itself be too wide."], "caution": "Some of these results are doubtful; see the notes after them.", "structure": {"cell": {"a": 6.548, "c": 11.671}, "sites": [["Na", "2b", 0, 0, 0], ["Ca", "2c", "1/3", "2/3", 0.25], ["Rh", "2d", "2/3", "1/3", 0.25], ["Cl", "12i", 0.0417, 0.3764, 0.6309]], "relaxed_in": "r²SCAN+rVV10", "starting_structure": "a calculated one from the Alexandria database"}, "values": {"electron_mass_mₑ": 8.2, "electron_masses_by_direction_mₑ": {"in the ab plane": 14, "along c": 4.5}, "electron_density_of_states_mass_mₑ": 14, "effective_density_of_conduction_states_at_300_K_per_cm3": 1.3e+21, "conduction_bottom_at": "near k = (0.5, −0.25, 0.33)", "distance_to_the_next_conduction_band_eV": 0.0, "hole_mass_mₑ": 5.2, "hole_masses_by_direction_mₑ": {"in the ab plane": 6.2, "along c": 3.9}, "hole_density_of_states_mass_mₑ": 14, "effective_density_of_valence_states_at_300_K_per_cm3": 1.3e+21, "valence_top_at": "near k = (0.5, −0.25, 0.33)", "distance_to_the_next_valence_band_eV": 0.0}, "ground_state": {"method": "r²SCAN+rVV10", "program": "dft", "energy_above_hull_meV_per_atom": 37, "magnetic_order": "none"}, "notes_on_the_results": {"on_the_method": {"known_error": "We have no test on bands as narrow as its electrons' and holes', whose masses depend strongly on the functional, and whose real carriers often hop as small polarons."}}, "run_times": {"this_property": ["r²SCAN+rVV10 single point with band energies, 5 runs (18 atoms, 32 k-points): from 5 s (bands at 24 k-points) to 40 s (bands at 320 k-points) on 16 vCPUs, summing to 94 s.", "r²SCAN+rVV10 single point with band energies (18 atoms, 32 k-points, bands at 2 k-points): 11 s on 4 vCPUs (Intel Xeon).", "BoltzTraP2, band interpolation and Boltzmann transport (18 atoms, 10 bands, 220 irreducible k-points): 4 s on 4 vCPUs (AMD EPYC).", "Together these used 26 vCPU-minutes."]}}